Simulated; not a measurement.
{"formula": "Tl2SeS", "space_group": "Fmmm", "property": "effective masses", "method": {"name": "r²SCAN+rVV10 without spin–orbit coupling or phonons, as the bare bands' conductivity masses, averaged over each edge's carriers at 300 K", "program": "The DFT code and BoltzTraP2 26.3.1"}, "notes": ["A carrier's mass is the harmonic mean over directions.", "The distance to the next band is the least at one k-point, among the states within 0.1 eV of the edge.", "Spin–orbit coupling on its heavy atoms can change the masses markedly.", "Coordinates of k are in the reciprocal axes of the conventional cell."], "caution": "Some of these results are doubtful; see the notes after them.", "values": {"electron_mass_mₑ": 0.28, "electron_masses_by_direction_mₑ": {"along a": 0.22, "along b": 0.27, "along c": 0.38}, "electron_density_of_states_mass_mₑ": 0.43, "effective_density_of_conduction_states_at_300_K_per_cm3": 7.2e+18, "conduction_bottom_at": "near k = (0.26, 0, 1)", "distance_to_the_next_conduction_band_eV": 1.36, "hole_mass_mₑ": 0.47, "hole_masses_by_direction_mₑ": {"along b": 0.26, "along c": 0.66, "along a": 1.1}, "hole_density_of_states_mass_mₑ": 0.55, "effective_density_of_valence_states_at_300_K_per_cm3": 1e+19, "valence_top_at": "zone-boundary point k = (0, 1, 1)", "distance_to_the_next_valence_band_eV": 1.15}, "structure": {"cell": {"a": 6.95, "b": 11.234, "c": 11.111}, "sites": [["Tl", "8f", 0.25, 0.25, 0.25], ["Tl", "8g", 0.2453, 0, 0], ["Se", "8i", 0, 0, 0.3185], ["S", "8h", 0, 0.1724, 0]], "relaxed_in": "r²SCAN+rVV10", "starting_structure": "a calculated one from the Materials Project"}, "ground_state": {"method": "r²SCAN+rVV10", "program": "dft", "energy_above_hull_meV_per_atom": 4, "magnetic_order": "none"}, "notes_on_the_results": {"notes": ["The gap of these bands, 0.30 eV, is well under HSE06's with spin–orbit coupling, 0.66, so a light band's mass is probably too light.", "The remaining notes are on the crystal's structure and ground state.", "In r²SCAN+rVV10, a gap as narrow as this crystal's is often half the real one, or less."], "on_the_method": {"known_error": "These bands' gap is far from HSE06's, which our tests don't cover, and a light band's mass can then be off by a factor of two or more."}}, "run_times": {"this_property": ["r²SCAN+rVV10 single point with band energies (8 atoms, 96 k-points, bands at 51 k-points): 15 s on 4 vCPUs (Intel Xeon).", "r²SCAN+rVV10 single point with band energies, 5 runs (8 atoms, 96 k-points): from 12 s (bands at 227 k-points) to 21 s (bands at 248 k-points) on 16 vCPUs (Intel Xeon), summing to 76 s.", "BoltzTraP2, band interpolation and Boltzmann transport (8 atoms, 2 bands, 739 irreducible k-points): 23 s on 4 vCPUs (AMD EPYC).", "Together these used 23 vCPU-minutes."]}}